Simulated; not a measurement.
{"formula": "Nb3Mo(PO4)6", "space_group": "R3", "property": "effective masses", "method": {"name": "r²SCAN+U without spin–orbit coupling or phonons, as the bare bands' conductivity masses, averaged over each edge's carriers at 300 K", "program": "The DFT code and BoltzTraP2 26.3.1"}, "notes": ["A carrier's mass is the harmonic mean over directions.", "The distance to the next band is the least at one k-point, among the states within 0.1 eV of the edge.", "A density-of-states mass is that of one band with both spins which would hold as many carriers.", "The moments are held in their order, which a real crystal may have lost at 300 K. Another order, even of nearly the same energy, can halve or double a heavy mass.", "Values are capped at 50 mₑ. A heavier mass is only rough, and the interpolation's noise can make it far too light.", "These masses can depend strongly on the U, and with the same U two codes differed by a quarter in one of our tests. Real carriers in such a crystal may hop as small polarons, which are left out.", "Coordinates of k are in the reciprocal axes of the conventional cell.", "The remaining notes are on the crystal's structure and ground state.", "The gap in r²SCAN+U may be too narrow, but a U on Mo or W can also open a gap in a crystal that is really a metal.", "r²SCAN+U can choose the wrong magnetic order, or give one to a crystal that really has none."], "caution": "Some of these results are doubtful; see the notes after them.", "values": {"electron_mass_mₑ": 6.9, "electron_masses_by_direction_mₑ": {"in the ab plane": 6.7, "along c": 7.2}, "electron_density_of_states_mass_mₑ": 8.0, "effective_density_of_conduction_states_at_300_K_per_cm3": 5.7e+20, "conduction_bottom_at": "near k = (0, 0, 1.4)", "distance_to_the_next_conduction_band_of_its_spin_eV": 0.0, "distance_to_the_conduction_bottom_of_the_other_spin_eV": 0.02, "hole_mass_mₑ": "over 50", "hole_masses_by_direction_mₑ": {"in the ab plane": "over 50", "along c": 48}, "hole_density_of_states_mass_mₑ": 19, "effective_density_of_valence_states_at_300_K_per_cm3": 2e+21, "valence_top_at": "near k = (0, 0, 1.4)", "distance_to_the_next_valence_band_of_its_spin_eV": 0.0, "distance_to_the_valence_top_of_the_other_spin_eV": 1.83}, "structure": {"cell": {"a": 8.69, "c": 22.347}, "sites": [["Nb", "3a", 0, 0, 0], ["Nb", "3a", 0, 0, 0.216], ["Nb", "3a", 0, 0, 0.4984], ["Mo", "3a", 0, 0, 0.7151], ["P", "9b", 0.0502, 0.6627, 0.774], ["P", "9b", 0.0519, 0.3832, 0.2752], ["O", "9b", -0.0024, 0.1875, 0.263], ["O", "9b", 0.0209, 0.1945, 0.5516], ["O", "9b", 0.058, 0.8372, 0.7687], ["O", "9b", 0.0496, 0.8463, 0.053], ["O", "9b", 0.1607, 0.6852, 0.1151], ["O", "9b", 0.1497, 0.6608, 0.8305], ["O", "9b", 0.1755, 0.4571, 0.619], ["O", "9b", 0.1722, 0.4456, 0.3283]], "relaxed_in": "r²SCAN+U (U = 2.7 eV on Mo)", "starting_structure": "a guess, made by putting other elements into another crystal's structure, and relaxing or resizing it with learned potentials"}, "ground_state": {"method": "r²SCAN+U", "program": "dft", "energy_above_hull_meV_per_atom": 0, "magnetic_order": "ferromagnetic", "kind_of_order_is_decided_in_this_method": false}, "notes_on_the_results": {"notes": ["Holes, whose edge lies at a point near k = (0, 0, 1.4): 170 mₑ in the ab plane and 47.9 along c, with a harmonic mean of 91. Their density-of-states mass, that of one band with both spins which would hold as many carriers as all their valleys do, is 18.5 mₑ. At the edge's own wavevector, the next band of its spin lies 0.02 eV lower. Among the states within 0.1 eV of the edge, that vertical distance falls to zero. The other spin's edge lies about 1.83 eV lower.", "The remaining notes are on the crystal's structure and ground state.", "The magnetic order is undecided, since the lowest states are too close to rank with confidence. The spins lie 8.7 Å or more apart and hardly couple, so they would be paramagnetic at all but the lowest temperatures."], "on_the_method": {"known_error": "We have no test on magnets or on bands as narrow as its electrons' and holes', whose masses depend strongly on the functional and the U, and whose real carriers often hop as small polarons."}}, "run_times": {"this_property": ["r²SCAN+U single point with band energies, 6 runs (34 atoms, 98 k-points, spin-polarised): from 38 s (bands at 1 k-point) to 5.5 min (bands at 320 k-points) on 16 vCPUs (AMD EPYC), summing to 17 min.", "BoltzTraP2, band interpolation and Boltzmann transport (34 atoms, 15 bands, 230 irreducible k-points): 3 s on 4 vCPUs (AMD EPYC).", "Together these used 4.4 vCPU-hours."]}}